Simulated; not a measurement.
{"material": "amorphous C₅₁H₂₉Si₁₅O₅ at 2.197 g/cm³", "family": "covalent amorphous films", "design": {"base": "C", "second": "Si", "second_percent": 15, "third": "H", "third_percent": 29, "fourth": "O", "fourth_percent": 5, "packing": 87}, "nominal_atomic_percent": {"C": 51.0, "H": 29.0, "O": 5.0, "Si": 15.0}, "method": "One cell of this glass, which learned potentials quenched from the melt and DFT then relaxed. One cell's values scatter about the glass's. Springs hindered gas molecules from forming while it was hot, and O from bonding to C or H. The density is an input. So fast a quench leaves far more dangling bonds than a real film has, and the composition may really crystallise or unmix. VASP then calculated the cells in r²SCAN+rVV10 at one k-point, without spin. A cell counts as relaxed if no force is over 0.15 eV/Å. A learned potential proposes how the ions follow a strain or a field, and directions in which it slides are pinned. That can leave one cell's modulus a fifth too high. The moduli are Voigt's averages, an upper bound. Neighbours are counted within 0.4 Å of the sum of their covalent radii but not across four-membered rings, and their means are over the atoms other than hydrogen. The mean bond length averages each kind of bond's median, and leaves out bonds to hydrogen. The formation energy is from the elements' crystals and molecules, whose runs had their own cutoff and k-meshes, with no correction. The electrons' responses are plain r²SCAN's. The spectrum is of independent electrons on a finer mesh, with the empty bands raised by HSE06's shift. The index is at 633 nm, from ε∞ in a finite field, with that spectrum's dispersion. A defect's absorption can pull a cell's index below √ε∞.", "check_against_measurements": {"summary": "Against measurements on deposited films, at their measured densities, this method's mean error, and its root-mean-square error in a change, were: Young's modulus 15% high and 31% (9 cases, and 4 with no value); index 31% high and 76% (10 cases, and 7 with no value); dielectric constant κ 4% low and 23% (13 cases, and 1 with no value). Over amorphous materials of all sorts, they were 1% high and 2% for 50 bond lengths, and 1% high and 13% for 53 coordination numbers. The index did no better than predicting no change. No formation energy or thermal conductivity was compared.", "properties": {"Young's modulus": {"bar": "missed, with an error in a change of 31%, against a bar of 22% and 143% for predicting no change", "least_change_taken_as_resolved": "37%"}, "dielectric constant κ": {"bar": "missed, with an error in a change of 23%, against a bar of 15% and 40% for predicting no change", "least_change_taken_as_resolved": "27%"}, "mean bond length": {"bar": "missed, with an error in a change of 2.7% among films, against a bar of 2% and 22% for predicting no change", "least_change_taken_as_resolved": "4%"}, "mean coordination number": {"bar": "missed, with an error in a change of 13% (15% among films), against a bar of 10% and 69% for predicting no change", "least_change_taken_as_resolved": "17%"}}, "failed": {"refractive index": "an error in a change of 76%, against a bar of 3.5% and 18% for predicting no change"}}, "atoms_in_the_cell": {"C": 64, "H": 36, "O": 6, "Si": 19}, "density_g_per_cm3": 2.197, "youngs_modulus_gpa": 150.416, "mean_coordination": 3.438, "mean_bond_length_angstrom": 1.683, "formation_energy_ev_per_atom": 0.035, "pressure_gpa": 2.297, "bulk_modulus_gpa": 97.286, "shear_modulus_gpa": 60.539, "hse06_gap_between_levels_at_gamma_ev": 0.479, "failures": ["It gave no response to a field. Its gap in r²SCAN is under 0.25 eV, which is too narrow for a finite field."], "structure_from_the_learned_potential": {"cubic_cell_side_angstrom": 10.273, "positions_angstrom": {"C": [[1.567, 3.437, 0.02], [5.767, 9.358, 5.425], [2.345, 2.286, 2.861], [6.968, 8.642, 2.971], [8.125, 5.634, 8.403], [3.175, 5.406, 8.526], [0.258, 0.201, 4.251], [3.746, 7.431, 9.654], [3.266, 5.217, 0.676], [1.172, 4.184, 9.023], [1.63, 1.946, 5.437], [5.173, 6.95, 9.698], [3.479, 8.767, 0.108], [9.15, 4.627, 7.82], [10.106, 4.108, 8.835], [8.537, 2.348, 9.361], [4.403, 5.076, 6.417], [4.554, 5.374, 1.332], [8.382, 3.488, 7.238], [3.925, 10.008, 9.473], [4.733, 4.593, 2.529], [3.457, 4.101, 5.933], [5.505, 6.148, 0.653], [7.745, 3.867, 6.023], [2.281, 7.361, 6.099], [0.395, 5.007, 4.716], [6.789, 5.484, 8.178], [4.937, 0.057, 1.384], [6.936, 6.251, 0.884], [3.479, 4.316, 3.293], [8.101, 2.369, 7.972], [1.652, 2.682, 6.624], [2.775, 3.468, 2.273], [5.5, 6.585, 4.603], [4.412, 5.523, 7.829], [8.019, 5.099, 5.509], [2.913, 6.149, 9.812], [2.838, 7.549, 2.866], [2.247, 4.514, 8.099], [4.141, 9.085, 1.464], [10.088, 3.913, 3.799], [8.453, 0.959, 6.048], [7.519, 1.162, 7.274], [6.541, 10.159, 9.86], [2.949, 10.167, 7.235], [5.079, 0.394, 10.176], [2.468, 2.441, 4.335], [1.962, 1.123, 1.976], [0.563, 1.018, 5.406], [9.28, 0.708, 3.644], [3.295, 3.571, 4.611], [2.548, 4.079, 0.984], [0.213, 2.975, 0.649], [2.476, 3.726, 6.904], [9.08, 0.885, 2.305], [5.022, 5.859, 5.517], [4.244, 9.95, 7.972], [6.724, 8.844, 6.46], [9.557, 3.166, 9.767], [9.801, 1.012, 6.379], [3.998, 8.428, 2.644], [8.135, 0.869, 4.593], [7.659, 1.12, 1.928], [5.512, 6.052, 8.514]], "H": [[2.656, 8.2, 5.515], [2.921, 5.248, 3.39], [5.85, 7.808, 9.678], [2.471, 7.067, 1.963], [2.094, 2.547, 9.905], [6.764, 7.752, 6.556], [6.866, 3.693, 1.509], [3.036, 6.801, 3.617], [2.364, 6.47, 5.489], [2.209, 9.442, 7.554], [2.604, 1.229, 1.096], [6.58, 4.628, 7.559], [1.066, 0.086, 3.554], [2.025, 8.145, 3.258], [3.534, 7.72, 8.626], [3.079, 0.43, 9.555], [9.054, 3.688, 4.049], [4.24, 3.184, 9.89], [2.284, 0.175, 2.403], [2.393, 8.832, 0.233], [2.552, 0.874, 7.487], [7.448, 5.29, 0.808], [2.949, 7.232, 6.94], [1.842, 6.365, 9.857], [6.964, 3.221, 5.624], [1.417, 4.759, 4.975], [8.582, 4.403, 1.699], [8.565, 6.455, 8.951], [3.038, 10.138, 6.15], [4.557, 0.826, 2.066], [0.466, 5.949, 4.166], [0.314, 2.979, 3.99], [10.013, 1.201, 7.42], [7.351, 6.868, 0.092], [4.695, 9.001, 7.687], [0.934, 2.442, 7.385]], "O": [[10.151, 8.021, 0.493], [8.651, 9.027, 8.694], [0.281, 0.161, 10.055], [0.061, 7.932, 3.287], [0.356, 5.777, 1.679], [0.673, 8.293, 8.236]], "Si": [[6.739, 1.611, 3.566], [0.263, 1.152, 1.151], [7.685, 7.032, 2.405], [6.316, 3.789, 2.873], [5.371, 8.322, 3.895], [5.415, 1.253, 7.337], [5.262, 2.188, 9.532], [7.278, 1.621, 0.162], [10.001, 4.271, 1.979], [6.72, 9.823, 1.543], [7.676, 9.261, 4.709], [9.657, 5.591, 6.247], [7.302, 9.78, 8.135], [10.079, 8.977, 9.444], [5.011, 0.729, 5.04], [9.944, 8.714, 4.719], [7.09, 5.609, 4.058], [0.526, 7.627, 6.669], [9.864, 7.211, 1.888]]}}, "structure_relaxed_by_dft": {"cubic_cell_side_angstrom": 10.273, "positions_angstrom": {"C": [[1.578, 3.407, 0.022], [5.824, 9.374, 5.402], [2.359, 2.25, 2.86], [6.956, 8.619, 2.941], [8.142, 5.632, 8.45], [3.176, 5.409, 8.503], [0.249, 0.159, 4.259], [3.725, 7.43, 9.637], [3.257, 5.216, 0.671], [1.194, 4.142, 9.016], [1.636, 1.915, 5.432], [5.16, 6.964, 9.681], [3.451, 8.767, 0.089], [9.171, 4.632, 7.828], [10.126, 4.098, 8.831], [8.528, 2.356, 9.372], [4.425, 5.087, 6.401], [4.547, 5.391, 1.324], [8.385, 3.499, 7.24], [3.899, 10.015, 9.475], [4.745, 4.633, 2.533], [3.491, 4.069, 5.921], [5.49, 6.171, 0.648], [7.777, 3.883, 6.016], [2.294, 7.425, 6.08], [0.442, 4.974, 4.726], [6.811, 5.522, 8.164], [4.889, 0.06, 1.406], [6.928, 6.284, 0.865], [3.489, 4.287, 3.284], [8.089, 2.384, 7.98], [1.662, 2.67, 6.617], [2.792, 3.432, 2.268], [5.564, 6.582, 4.588], [4.423, 5.532, 7.813], [8.067, 5.129, 5.523], [2.897, 6.146, 9.796], [2.836, 7.495, 2.832], [2.276, 4.488, 8.086], [4.109, 9.069, 1.445], [10.116, 3.892, 3.807], [8.461, 0.933, 6.067], [7.512, 1.166, 7.285], [6.498, 10.174, 9.886], [2.919, 10.202, 7.263], [5.03, 0.425, 10.197], [2.485, 2.392, 4.338], [1.948, 1.092, 1.977], [0.566, 0.994, 5.418], [9.291, 0.716, 3.649], [3.323, 3.547, 4.61], [2.564, 4.054, 0.976], [0.213, 2.977, 0.656], [2.516, 3.686, 6.9], [9.055, 0.894, 2.316], [5.027, 5.892, 5.521], [4.232, 9.965, 7.977], [6.71, 8.85, 6.502], [9.557, 3.167, 9.772], [9.818, 0.962, 6.406], [3.999, 8.372, 2.605], [8.139, 0.865, 4.618], [7.605, 1.13, 1.96], [5.518, 6.069, 8.496]], "H": [[2.617, 8.252, 5.445], [2.886, 5.189, 3.421], [5.822, 7.838, 9.662], [2.463, 7.007, 1.931], [2.095, 2.495, 9.928], [6.738, 7.754, 6.58], [6.913, 3.723, 1.503], [3.031, 6.749, 3.592], [2.388, 6.501, 5.514], [2.187, 9.472, 7.597], [2.582, 1.181, 1.087], [6.607, 4.695, 7.501], [1.069, 0.033, 3.574], [2.031, 8.111, 3.223], [3.511, 7.716, 8.605], [3.037, 0.422, 9.553], [9.076, 3.672, 4.067], [4.253, 3.258, 9.835], [2.244, 0.127, 2.394], [2.361, 8.83, 0.213], [2.535, 0.906, 7.554], [7.458, 5.337, 0.737], [2.984, 7.364, 6.917], [1.823, 6.364, 9.836], [6.988, 3.252, 5.603], [1.453, 4.698, 5.004], [8.579, 4.417, 1.708], [8.586, 6.431, 9.036], [2.981, 10.178, 6.174], [4.497, 0.811, 2.098], [0.562, 5.917, 4.175], [0.34, 2.948, 3.971], [10.049, 1.125, 7.454], [7.331, 6.948, 0.098], [4.672, 9.011, 7.68], [0.904, 2.468, 7.354]], "O": [[10.175, 8.022, 0.486], [8.611, 9.041, 8.775], [0.282, 0.171, 10.054], [0.067, 7.935, 3.27], [0.366, 5.77, 1.684], [0.633, 8.307, 8.208]], "Si": [[6.719, 1.652, 3.625], [0.241, 1.15, 1.163], [7.694, 7.023, 2.392], [6.336, 3.842, 2.856], [5.361, 8.299, 3.871], [5.445, 1.283, 7.341], [5.25, 2.212, 9.544], [7.264, 1.623, 0.172], [10.002, 4.264, 1.99], [6.671, 9.824, 1.558], [7.641, 9.277, 4.651], [9.715, 5.572, 6.249], [7.276, 9.791, 8.173], [10.072, 8.988, 9.449], [5.003, 0.755, 5.061], [9.904, 8.693, 4.703], [7.132, 5.617, 4.076], [0.529, 7.639, 6.658], [9.876, 7.205, 1.873]]}}, "run_times": ["melt and quenches on learned NEPs in LAMMPS, and an anneal on PET-MAD-S 1.6, 6 runs (123 to 126 atoms): 6,623 to 7,462 s each on 4 vCPUs (AMD EPYC).", "r²SCAN+rVV10 relaxation in VASP, 6 runs (123 to 126 atoms): 415 to 905 s each on 16 vCPUs (AMD EPYC, Intel Xeon).", "a step, with no result, 4 runs: 58 to 7,009 s each on 16 vCPUs (AMD EPYC, Intel Xeon).", "r²SCAN+rVV10 elastic constants in VASP, 6 runs (123 to 126 atoms): 597 to 1,417 s each on 16 vCPUs (AMD EPYC, Intel Xeon).", "HSE06 levels in VASP, 4 runs (123 to 126 atoms): 83 to 623 s each on 16 vCPUs (AMD EPYC, Intel Xeon).", "r²SCAN optical spectrum in VASP, 4 runs (123 to 126 atoms): 438 to 669 s each on 16 vCPUs (AMD EPYC, Intel Xeon)."]}